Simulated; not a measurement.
{"formula": "Ba2EuNbO6", "space_group": "C2/c", "property": "Mössbauer parameters", "of": {"nucleus": "151Eu"}, "method": {"name": "r²SCAN", "program": "dft", "known_error": "In our tests its isomer shifts missed 26 measured ones by 1.3 mm/s on average, of a range of 14."}, "notes": ["The parameters are for atoms at rest. Velocities are for the γ ray of 21.54 keV. The coupling is eQVzz, for the ground level's tabulated quadrupole moment Q of +903 mb (Stone, IAEA, INDC(NDS)-0833, 2021).", "The isomer shift is against EuF₃, from the density at the nucleus by a straight line that is fitted to the measured shifts of 26 sites. It spreads the shifts of Eu(II) about half as widely again as they are measured. For Eu(III) it has held only in oxides and a fluoride. Beside Cl and Br, r²SCAN left that ion partly divalent, and its shift 4 mm/s too low. We haven't compared this nucleus's calculated couplings with measured ones.", "Spin–orbit coupling is left out, which can move the gradients at and beside Eu. In our tests it moved some heavy elements' by next to nothing, and Bi's in Bi₂Se₃ by over half.", "The gradients are those of the magnetic state, whose order, uneven filling of the orbitals or slight distortion can give a site a gradient or an asymmetry that the structure's symmetry forbids.", "The remaining notes are on the crystal's structure and ground state.", "The crystal's structure is within 0.1 Å of space group C2/m.", "r²SCAN puts Eu's filled 4f levels too high, which narrows the gap of a compound of divalent Eu or closes it, and its volume can be 5% too small. It also binds trivalent Eu too weakly, by about 0.6 eV for each Eu atom beyond its usual error, in our test against measurement.", "Beside the open 4f shell of trivalent Ce, Eu or Yb, the gap in r²SCAN usually opens at the 4f levels, and was 4 to 8 times too narrow in our tests on five oxides.", "r²SCAN can choose the wrong magnetic order, or give one to a crystal that really has none."], "caution": "The crystal's structure or ground state is in some doubt; see the notes after the results.", "values": {"sites": {"Eu": {"isomer_shift_mm_per_s": 2.8, "quadrupole_coupling_mm_per_s": null}}}, "structure": {"cell": {"a": 10.459, "b": 6, "c": 10.416, "beta": 108.93}, "sites": [["Ba", "8f", 0.1231, 0.2493, 0.6243], ["Eu", "4c", 0.25, 0.25, 0], ["Nb", "4e", 0, 0.249, 0.25], ["O", "8f", 0.1007, 0.0141, 0.3802], ["O", "8f", 0.1019, 0.484, 0.3788], ["O", "8f", 0.1428, 0.2468, 0.1606]], "relaxed_in": "r²SCAN", "starting_structure": "a calculated one from the Materials Project"}, "ground_state": {"method": "r²SCAN", "program": "dft", "energy_above_hull_meV_per_atom": 0, "magnetic_order": "ferromagnetic", "kind_of_order_is_decided_in_this_method": false}, "notes_on_the_results": {"notes": ["At Eu the calculation gives a quadrupole coupling eQVzz of +3.72 mm/s, from Vzz = +2.96 at 44° to its shortest bond (to O) and η = 0.85, with Vzz in 10²¹ V/m².", "No quadrupole coupling is given as a value, since the f shell isn't half full, and this calculation can't be relied on for which of its orbitals are filled.", "No hyperfine field is given, since in our tests at Eu and Gd its contact part was 3 to 8 times the whole measured field.", "The remaining notes are on the crystal's structure and ground state.", "The crystal's relaxation began in space group I4/m with 10 atoms in the primitive cell, and didn't keep that symmetry.", "Its Eu has a moment of about 6 μB, which marks it as trivalent, or nearly so. The real trivalent ion has no moment in its ground state, since its orbital moment, which is left out here, cancels its spin. r²SCAN also puts its one empty majority-spin 4f level at or just above the Fermi level, which closes any real gap or makes it far too narrow."]}, "run_times": {"this_property": ["r²SCAN single point with electric field gradients (20 atoms, 108 k-points, spin-polarised): 65 s on 16 vCPUs (AMD EPYC)."]}}